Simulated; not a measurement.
{"formula": "KLiS", "space_group": "P6_3/mmc", "property": "spin–orbit splittings at the band edges", "method": {"name": "r²SCAN with spin–orbit coupling", "program": "dft", "known_error": "In our tests on 11 semiconductors with no atom heavier than tellurium, r²SCAN's split-off energies were typically 5% under the measured ones (in Carrier and Wei, arXiv:cond-mat/0403409), while its gaps are usually too narrow, and its spin splittings have had only one test against measurement (Sakano et al., arXiv:1205.3005)."}, "notes": ["The bands, and so the gap, were made self-consistent with spin–orbit coupling, with no atom moved.", "The crystal has an inversion, which with time reversal keeps every level twofold, so no band's spins are split.", "The remaining notes are on the crystal's structure and ground state.", "A real form can lie above another if it is made at high pressure or temperature. DFT can also misrank two forms, as r²SCAN puts rutile above anatase, and hcp Co above bcc.", "The gap in r²SCAN is typically 20 to 30% too narrow, by our tests."], "caution": "The crystal's structure or ground state is in some doubt; see the notes after the results.", "structure": {"cell": {"a": 4.194, "c": 8.953}, "sites": [["K", "2a", 0, 0, 0], ["Li", "2c", "1/3", "2/3", 0.25], ["S", "2d", "1/3", "2/3", 0.75]], "relaxed_in": "r²SCAN", "starting_structure": "a calculated one from the Materials Project"}, "values": {"r²SCAN_gap_without_the_coupling_eV": 3.36, "r²SCAN_gap_with_the_coupling_eV": 3.34, "valence_top_at": "Γ", "conduction_bottom_at": "Γ", "valence_spin_splitting_meV": 0, "valence_spin_splitting_coefficient_α_eV_Å": 0, "conduction_spin_splitting_meV": 0, "conduction_spin_splitting_coefficient_α_eV_Å": 0}, "ground_state": {"method": "r²SCAN", "program": "dft", "energy_above_hull_meV_per_atom": 51, "magnetic_order": "none"}, "notes_on_the_results": {"notes": ["Without the coupling, neither edge is a threefold level that lies clear of the other bands, so no split-off energy is given.", "The remaining notes are on the crystal's structure and ground state.", "The crystal lies 51 meV per atom above another structure of this formula, one from the Materials Project in space group P4/nmm."]}, "run_times": {"this_property": ["r²SCAN+SOC single point with band energies (6 atoms, 108 k-points, with a search for the band edges over many further k-points): 9 s on 16 vCPUs (AMD EPYC)."]}}